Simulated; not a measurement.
{"formula": "Rb2CuVTe4", "space_group": "Fddd", "property": "electric field gradients and quadrupole couplings", "method": {"name": "r²SCAN+rVV10", "program": "dft", "known_error": "In our tests on 74 crystals, 83 quadrupole couplings of various elements lay typically 10% from the measured ones, and within 25% four times in five, though small ones can be far off."}, "notes": ["The gradients are for atoms at rest. Vzz is the tensor's principal value of largest size. A coupling is the size of eQVzz/h, for the isotope's tabulated quadrupole moment Q (Stone, IAEA, INDC(NDS)-0833, 2021).", "Spin–orbit coupling is left out, which can move the gradients at and beside Te. In our tests it moved some heavy elements' by next to nothing, and Bi's in Bi₂Se₃ by over half.", "The remaining notes are on the crystal's structure and ground state.", "r²SCAN+rVV10 puts Cu's and Ag's filled d levels too high, so such a compound's gap is typically 0.6 to 1.1 eV too narrow, and can close."], "values": {"sites": {"Rb": {"Vzz_1e21_V_per_m2": -0.77, "asymmetry": 0.61, "isotope": "87Rb", "quadrupole_coupling_size_MHz": 2.48, "highest_NQR_line_MHz": 1.32}, "Cu": {"Vzz_1e21_V_per_m2": -0.7, "asymmetry": 0.49, "Vzz_axis": "along a", "isotope": "63Cu", "quadrupole_coupling_size_MHz": 3.74, "highest_NQR_line_MHz": 1.94}, "V": {"Vzz_1e21_V_per_m2": 0.65, "asymmetry": 0.5, "isotope": "51V", "quadrupole_coupling_size_MHz": 0.822, "highest_NQR_line_MHz": 0.171}, "Te": {"Vzz_1e21_V_per_m2": -10.3, "asymmetry": 0.7}}}, "structure": {"origin_choice": 2, "cell": {"a": 6.007, "b": 14.348, "c": 25.562}, "sites": [["Rb", "16g", 0.125, 0.125, 0.4435], ["Cu", "8a", 0.125, 0.125, 0.125], ["V", "8b", 0.125, 0.125, 0.625], ["Te", "32h", 0.1155, 0.2747, 0.9323]], "relaxed_in": "r²SCAN+rVV10", "starting_structure": "a guess, made by putting other elements into another crystal's structure, and relaxing or resizing it with learned potentials"}, "ground_state": {"method": "r²SCAN+rVV10", "program": "dft", "energy_above_hull_meV_per_atom": 9, "magnetic_order": "none"}, "notes_on_the_results": {"notes": ["By Löwdin's projections, Cu's d orbitals hold 9.76 electrons, and dxy + dx²−y² − (dxz + dyz)/2 − dz² is +0.02, with z along the axis of Vzz. These counts move charge from anions to cations, so they compare only between sites with like neighbours, and to about 0.03 electron. A positive imbalance makes Vzz more positive, but uneven p orbitals, which aren't counted, often outweigh it."]}, "run_times": {"this_property": ["r²SCAN+rVV10 single point with electric field gradients (16 atoms, 80 k-points): 33 s on 16 vCPUs (Intel Xeon).", "r²SCAN+rVV10 single point (16 atoms, 80 k-points): 27 s on 16 vCPUs (Intel Xeon).", "Together these used 16 vCPU-minutes."]}}